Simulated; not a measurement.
{"material": "amorphous SiO₂/largely crystalline HfO₂ with an oxide layer of 50% Mo and 50% Ti", "family": "dipole layers between amorphous silica and largely crystalline hafnia", "design": {"dopant": "Mo", "codopant": "Ti", "share": 50}, "added_cations_1e14_per_cm2": {"Mo": 3.63, "Ti": 3.63}, "method": "Learned potentials made this structure. NEP89 quenched the two films, and PET-MAD relaxed them, and then, with every mass set to 25 u, melted the middle of the stack at 5000 K, held it at 3200 K for 4.5 ps, cooled it to 1400 K in 9 ps and then to 100 K, and relaxed it. r²SCAN at 500 eV (PAW, Γ point, dipole correction) then relaxed it for up to 12 steps, towards 0.12 eV/Å. Atoms tagged 0 stayed where the potentials put them, and those tagged 2 moved as one body. The undoped stacks' and crystalline oxides' values were calculated beforehand in the DFT code, with the same PAW files. A threshold shift is the vacuum step of a blank, which is the same stack with a layer of HfO₂, less this stack's.", "check_against_measurements": "This method missed its check: for six elements, differences between mean shifts were 0.32 V off, where 0.25 was allowed and predicting no change gives 0.44. That supports a large change's direction, and not its size. The other quantities are unchecked. No measured shift was compared for Mo. Measured with Ti alone, in other stacks: about +0.25 V for 1 nm of its oxide (Maeng et al., Applied Physics Letters 96, 082905, 2010).", "limits": "There is no silicon channel, gate metal or fixed charge, and the layer was put at the interface by hand. The potentials have no explicit long-range electrostatics. PET-MAD's energies favour large dipoles more than r²SCAN's do, so it probably exaggerates differences between layers. The slab's free faces can set its gap. The melt's height is fixed by an assumed volume for each oxide, which the added thickness mostly repeats.", "note": "This is one small glass. Its step scatters from glass to glass by 0.6 to 1.2 V, depending on the layer, so only the mean of many is a prediction. A state's shares are as the DFT code divides it among the atoms, and another division would give other shares.", "zero_of_the_shifts": "The blank only adds HfO₂ to HfO₂, which should shift nothing, yet its vacuum step lies 0.26 ± 0.05 V from that of the stack with no layer, for an unknown cause. So the zero of these shifts is unsure by about that much, and those from the blank were mostly more negative than the measured ones.", "threshold_shift_of_all_cells_V": {"mean": -0.268, "standard_error": 0.067, "cells": 127, "mean_from_the_stack_with_no_layer": -0.002}, "r2SCAN": {"vacuum_step_hafnia_less_silica_eV": 1.748, "slab_gap_eV": 2.017, "highest_filled_state_shares": {"O": 0.95, "Si": 0.0, "Hf": 0.05, "Mo": 0.0, "Ti": 0.0}, "lowest_empty_state_shares": {"O": 0.63, "Si": 0.37, "Hf": 0.0, "Mo": 0.0, "Ti": 0.0}, "threshold_shift_V": -2.545, "largest_force_left_eV_per_angstrom": 0.075, "dopants": {"Mo": {"effective_coordination_number": 3.9, "oxygen_bond_angstrom": 1.775, "share_of_its_oxygens_on_Si": 0.0, "share_of_its_oxygens_on_Hf": 0.69}, "Ti": {"effective_coordination_number": 4.6, "oxygen_bond_angstrom": 1.902, "share_of_its_oxygens_on_Si": 0.0, "share_of_its_oxygens_on_Hf": 0.81}}, "Si_O_Si_bridges": 47, "oxygens_on_one_Si": 1, "O_O_bonds": 0}, "structure_from_the_learned_potentials": {"cell_angstrom": [10.5, 10.5, 30.0], "elements": "O Si O O Si O O O Si O O O Si Si O O Si O O Si Si Si O O O O O O O Si Si O O Si O Si Si O Si O O O O O O O Si O O Si O Si O Si O Si O O O Si O O O Si O O Si Si O O O O O O Hf O O Hf O Hf O Hf O O Hf O O O O O O Hf O O Hf Hf O O Hf O Hf O O O O O O Hf Hf Hf O Hf O Hf Hf O Hf O O O O Hf O O O Hf Hf O O Hf O O O Hf O O Hf O O O Hf O O O O O O Mo Ti O O O O Ti Mo O Ti O O O O Mo O O O O O O Ti Mo O O", "tags": "1110100111100111100000000110110111001101000010001111101001101001000010112221222212112121221121211111221121111122211211221122122112221211122212211111111111111111111111111111", "positions_angstrom": [[0.352, 8.355, 12.492], [9.631, 9.382, 12.254], [6.026, 6.232, 9.151], [5.727, 4.44, 7.393], [4.102, 8.185, 11.793], [9.86, 3.636, 5.993], [4.069, 10.345, 7.732], [0.259, 5.249, 17.497], [0.656, 1.492, 11.925], [6.833, 3.864, 9.743], [5.532, 8.138, 12.587], [3.89, 1.062, 5.39], [5.192, 7.603, 6.178], [6.153, 1.131, 10.955], [0.951, 4.637, 9.999], [3.241, 5.715, 9.143], [1.645, 5.95, 9.314], [2.062, 2.992, 5.742], [9.553, 6.292, 6.151], [6.739, 4.906, 8.551], [4.602, 10.347, 6.187], [10.162, 10.208, 6.619], [0.714, 2.523, 7.93], [4.682, 3.587, 5.305], [3.867, 2.398, 7.648], [8.222, 8.892, 12.867], [2.185, 1.261, 12.357], [0.279, 1.008, 5.822], [8.929, 2.308, 9.232], [8.911, 9.037, 9.156], [3.622, 2.554, 6.028], [1.319, 7.213, 10.299], [4.833, 1.466, 11.83], [6.63, 9.378, 12.752], [6.201, 0.14, 6.354], [4.479, 6.776, 9.021], [1.302, 7.158, 11.941], [0.542, 1.25, 10.318], [4.22, 1.172, 8.674], [3.165, 1.036, 9.89], [7.399, 4.626, 5.417], [4.439, 8.884, 5.48], [8.222, 4.952, 7.864], [5.248, 6.187, 5.383], [5.7, 1.26, 9.374], [1.017, 6.368, 7.859], [5.783, 4.693, 5.801], [9.318, 7.638, 8.487], [0.566, 5.741, 12.309], [0.136, 4.447, 11.424], [3.531, 9.685, 11.792], [3.429, 0.749, 11.482], [10.13, 0.4, 12.579], [8.778, 4.847, 6.318], [6.593, 10.108, 11.27], [7.301, 9.563, 6.857], [8.658, 9.953, 6.078], [0.385, 3.053, 12.208], [1.884, 0.205, 18.981], [10.303, 7.266, 7.243], [7.43, 2.06, 11.357], [10.142, 0.188, 8.173], [4.367, 7.405, 7.548], [8.116, 3.153, 10.384], [7.586, 9.566, 8.46], [0.325, 8.695, 6.589], [10.347, 1.604, 8.941], [0.586, 2.57, 6.314], [9.049, 4.301, 11.044], [6.732, 8.081, 6.455], [9.348, 9.371, 10.594], [4.329, 7.818, 10.228], [8.786, 9.434, 22.68], [5.287, 6.712, 22.879], [1.788, 8.186, 24.265], [8.455, 7.577, 19.804], [3.529, 1.79, 24.689], [0.034, 0.349, 23.159], [5.28, 4.182, 22.683], [0.034, 5.598, 23.166], [3.605, 7.511, 17.777], [5.289, 8.185, 24.27], [8.498, 4.365, 15.655], [5.115, 2.482, 14.518], [7.035, 0.348, 23.166], [1.794, 5.91, 19.429], [7.033, 1.787, 24.694], [7.016, 2.958, 20.609], [0.037, 9.481, 24.632], [1.785, 6.711, 22.877], [8.732, 5.024, 19.07], [8.935, 3.808, 20.606], [1.784, 1.462, 22.873], [7.059, 10.271, 20.682], [8.781, 2.934, 24.27], [1.876, 9.491, 20.57], [5.867, 7.907, 19.244], [9.862, 2.059, 17.048], [9.058, 9.304, 20.55], [9.511, 9.907, 15.776], [1.781, 2.933, 24.266], [7.04, 9.481, 24.642], [7.128, 2.755, 17.628], [6.365, 5.13, 14.071], [3.536, 7.041, 24.689], [5.163, 6.951, 15.865], [3.558, 0.095, 21.105], [5.137, 3.853, 20.575], [7.197, 6.258, 15.58], [10.289, 6.408, 19.338], [0.033, 1.786, 24.69], [3.535, 5.598, 23.164], [8.786, 6.712, 22.878], [5.262, 8.625, 17.244], [0.247, 1.462, 18.846], [8.784, 1.464, 22.877], [5.737, 0.836, 15.646], [3.395, 8.059, 20.434], [3.539, 9.484, 24.641], [0.038, 7.039, 24.693], [3.788, 5.463, 21.099], [6.997, 6.185, 19.261], [5.292, 9.432, 22.684], [5.285, 1.46, 22.88], [6.97, 5.368, 21.087], [8.788, 8.185, 24.267], [7.034, 5.597, 23.167], [10.21, 5.469, 21.083], [4.42, 1.683, 17.057], [3.534, 0.348, 23.163], [7.024, 4.23, 24.644], [1.791, 9.433, 22.68], [3.252, 3.217, 19.69], [5.281, 2.936, 24.269], [9.235, 10.179, 18.658], [0.1, 0.176, 20.983], [7.035, 1.336, 19.219], [8.775, 4.184, 22.686], [7.039, 7.038, 24.695], [1.781, 4.182, 22.683], [5.061, 9.316, 20.491], [0.027, 4.23, 24.64], [3.53, 4.233, 24.641], [3.62, 4.984, 14.829], [0.331, 8.209, 20.249], [4.359, 4.172, 12.26], [4.574, 10.1, 18.716], [4.855, 4.145, 13.886], [3.44, 6.27, 16.343], [0.429, 3.284, 19.709], [3.133, 4.968, 17.518], [7.731, 1.69, 15.168], [9.231, 6.686, 15.113], [3.621, 1.404, 18.562], [8.374, 2.77, 16.372], [1.719, 6.832, 15.675], [1.96, 3.934, 18.668], [2.862, 7.286, 12.408], [0.585, 4.465, 14.858], [9.797, 7.823, 17.532], [4.581, 9.789, 15.881], [0.206, 5.82, 15.774], [7.275, 8.222, 16.427], [6.292, 10.341, 13.944], [7.027, 5.691, 17.339], [6.933, 0.016, 17.37], [8.916, 1.913, 19.696], [5.161, 1.9, 19.635], [3.546, 6.371, 19.493], [8.751, 9.188, 17.079], [5.165, 5.236, 19.124], [1.866, 2.355, 17.781]]}, "structure_after_r2SCAN": {"cell_angstrom": [10.5, 10.5, 30.0], "elements": "O Si O O Si O O O Si O O O Si Si O O Si O O Si Si Si O O O O O O O Si Si O O Si O Si Si O Si O O O O O O O Si O O Si O Si O Si O Si O O O Si O O O Si O O Si Si O O O O O O Hf O O Hf O Hf O Hf O O Hf O O O O O O Hf O O Hf Hf O O Hf O Hf O O O O O O Hf Hf Hf O Hf O Hf Hf O Hf O O O O Hf O O O Hf Hf O O Hf O O O Hf O O Hf O O O Hf O O O O O O Mo Ti O O O O Ti Mo O Ti O O O O Mo O O O O O O Ti Mo O O", "tags": "1110100111100111100000000110110111001101000010001111101001101001000010112221222212112121221121211111221121111122211211221122122112221211122212211111111111111111111111111111", "positions_angstrom": [[0.346, 8.364, 12.482], [9.621, 9.391, 12.276], [6.033, 6.241, 9.126], [5.727, 4.44, 7.393], [4.099, 8.175, 11.791], [9.86, 3.636, 5.993], [4.069, 10.345, 7.732], [-0.116, 5.241, 17.321], [0.665, 1.487, 11.924], [6.834, 3.863, 9.735], [5.541, 8.107, 12.55], [3.89, 1.062, 5.39], [5.192, 7.603, 6.178], [6.165, 1.095, 10.92], [0.942, 4.641, 9.982], [3.24, 5.717, 9.12], [1.647, 5.955, 9.321], [2.062, 2.992, 5.742], [9.553, 6.292, 6.151], [6.739, 4.906, 8.551], [4.602, 10.347, 6.187], [10.162, 10.208, 6.619], [0.714, 2.523, 7.93], [4.682, 3.587, 5.305], [3.867, 2.398, 7.648], [8.198, 8.926, 12.849], [2.193, 1.254, 12.336], [0.279, 1.008, 5.822], [8.928, 2.315, 9.198], [8.897, 9.025, 9.176], [3.622, 2.554, 6.028], [1.324, 7.222, 10.293], [4.851, 1.44, 11.781], [6.602, 9.382, 12.73], [6.201, 0.14, 6.354], [4.479, 6.776, 9.021], [1.296, 7.166, 11.944], [0.537, 1.239, 10.31], [4.22, 1.172, 8.674], [3.163, 1.028, 9.875], [7.399, 4.626, 5.417], [4.439, 8.884, 5.48], [8.222, 4.952, 7.864], [5.248, 6.187, 5.383], [5.713, 1.253, 9.332], [1.017, 6.368, 7.859], [5.783, 4.693, 5.801], [9.318, 7.638, 8.487], [0.549, 5.754, 12.278], [0.136, 4.448, 11.416], [3.528, 9.673, 11.76], [3.438, 0.739, 11.472], [10.13, 0.408, 12.571], [8.778, 4.847, 6.318], [6.586, 10.066, 11.209], [7.301, 9.563, 6.857], [8.658, 9.953, 6.078], [0.405, 3.051, 12.169], [1.572, 0.143, 18.914], [10.303, 7.266, 7.243], [7.445, 2.021, 11.313], [10.142, 0.188, 8.173], [4.367, 7.405, 7.548], [8.116, 3.143, 10.373], [7.586, 9.566, 8.46], [0.325, 8.695, 6.589], [10.347, 1.604, 8.941], [0.586, 2.57, 6.314], [9.051, 4.29, 11.023], [6.732, 8.081, 6.455], [9.359, 9.366, 10.597], [4.327, 7.818, 10.216], [8.462, 9.287, 22.579], [4.962, 6.564, 22.778], [1.463, 8.038, 24.164], [8.147, 7.457, 19.776], [3.204, 1.642, 24.587], [-0.291, 0.202, 23.057], [4.955, 4.035, 22.581], [-0.291, 5.45, 23.064], [3.248, 7.317, 17.608], [4.964, 8.037, 24.168], [8.218, 4.482, 15.727], [4.629, 2.392, 14.39], [6.71, 0.2, 23.065], [1.514, 5.765, 19.194], [6.708, 1.64, 24.593], [6.717, 2.946, 20.414], [-0.288, 9.333, 24.531], [1.46, 6.563, 22.776], [8.38, 4.937, 18.961], [8.666, 3.711, 20.482], [1.459, 1.314, 22.772], [6.756, 10.187, 20.564], [8.456, 2.786, 24.168], [1.545, 9.391, 20.48], [5.577, 7.891, 19.081], [9.483, 2.019, 16.948], [8.734, 9.211, 20.435], [9.187, 9.886, 15.637], [1.457, 2.786, 24.165], [6.715, 9.333, 24.541], [6.791, 2.813, 17.608], [6.042, 4.966, 14.027], [3.212, 6.894, 24.587], [4.759, 6.888, 15.621], [3.231, -0.018, 20.991], [4.818, 3.774, 20.464], [6.821, 6.26, 15.452], [9.983, 6.3, 19.213], [-0.291, 1.639, 24.589], [3.21, 5.451, 23.062], [8.461, 6.564, 22.777], [4.854, 8.472, 17.108], [-0.08, 1.36, 18.702], [8.459, 1.317, 22.775], [5.425, 0.827, 15.582], [3.11, 7.972, 20.323], [3.214, 9.336, 24.539], [-0.287, 6.891, 24.592], [3.414, 5.312, 20.998], [6.671, 6.135, 19.186], [4.967, 9.284, 22.582], [4.96, 1.313, 22.779], [6.546, 5.308, 20.986], [8.463, 8.037, 24.165], [6.709, 5.449, 23.066], [9.932, 5.356, 20.945], [4.177, 1.65, 17.01], [3.209, 0.2, 23.062], [6.7, 4.082, 24.542], [1.466, 9.285, 22.578], [2.98, 3.139, 19.44], [4.956, 2.788, 24.167], [8.913, 10.092, 18.538], [-0.214, 0.032, 20.894], [6.733, 1.297, 19.13], [8.451, 4.036, 22.584], [6.714, 6.89, 24.593], [1.457, 4.035, 22.582], [4.762, 9.288, 20.358], [-0.298, 4.082, 24.538], [3.205, 4.085, 24.539], [3.23, 4.978, 14.465], [0.038, 8.117, 20.017], [4.184, 4.072, 12.026], [4.224, 9.988, 18.556], [4.516, 4.053, 13.705], [3.029, 6.162, 16.107], [0.123, 3.207, 19.49], [2.721, 4.738, 17.086], [7.313, 1.907, 15.062], [8.846, 6.702, 14.883], [3.308, 1.31, 18.474], [8.022, 2.841, 16.347], [1.303, 6.767, 15.455], [1.662, 3.815, 18.406], [2.857, 7.283, 12.393], [0.138, 4.422, 14.656], [9.309, 7.761, 17.373], [4.322, 9.75, 15.754], [-0.235, 5.772, 15.594], [6.862, 8.268, 16.218], [6.175, 10.355, 13.869], [6.615, 5.813, 17.232], [6.704, 0.1, 17.233], [8.634, 1.795, 19.657], [4.84, 1.733, 19.642], [3.229, 6.294, 19.462], [8.359, 9.19, 16.921], [4.795, 5.191, 19.004], [1.539, 2.198, 17.598]]}, "run_times": ["melt and quench of 2 cells with the learned potential PET-MAD, 64 runs (172 atoms): 2,129 to 6,232 s each on 4 vCPUs (AMD EPYC, Intel Xeon).", "r²SCAN relaxation, 128 runs (172 atoms): 163 to 1,168 s each on 16 vCPUs (AMD EPYC, Intel Xeon).", "HSE06 single point, 4 runs (172 atoms): 788 to 1,011 s each on 16 vCPUs (AMD EPYC)."]}